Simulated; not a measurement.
{"formula": "Sr3Al2Sn1.5Si0.5", "space_group": "Immm", "property": "random alloy", "of": {"alloy": "Sr3Al2(Sn1-xSix)2", "x": 0.25}, "method": {"name": "r²SCAN on a special quasirandom cell of 56 atoms, at 0 K and without the entropy of mixing", "program": "The DFT code, and icet 4.0 for the arrangement", "known_error": "We have no test on such alloys, and in our tests on eight alloys of two metals, the mixing energy missed the measured or fitted one by 17 meV per atom on average, and by 48 in Cu–Au."}, "notes": ["Neither end member was found to have moments, and the cell was calculated without spin.", "The cell holds only 4 Si atoms, so it is a rough stand-in for a random alloy.", "The distances are means over each shared site's 2 nearest atoms.", "r²SCAN puts grey tin, the reference for Sn, about 0.1 eV per atom too far below white tin, the metal (against the real difference in Mehl et al., arXiv:2010.07168). So a metal's formation energy can be about 0.1 eV too high for each Sn atom, as our fit to measured intermetallics also finds, with a wide scatter. That changes its energy above the hull only where elemental Sn is a competing phase."], "structure": {"cell": {"a": 4.419, "b": 4.954, "c": 19.773}, "sites": [["Sr", "2a", 0, 0, 0], ["Sr", "4j", 0.5, 0, 0.183], ["Al", "4i", 0, 0, 0.4359], [{"Sn": 0.75, "Si": 0.25}, "4j", 0.5, 0, 0.3598]], "relaxed_in": "r²SCAN", "starting_structure": "one between the relaxed Sr3Al2Sn2 and Sr3Al2Si2, both begun in the structure of Sr3Al2Sn2, which is a measured one from the Crystallography Open Database"}, "values": {"mixing_energy_meV_per_atom": 6.2, "interaction_parameter_eV_per_shared_site": 0.116, "formation_energy_eV_per_atom": -0.578, "density_g_per_cm3": 3.9, "volume_Å3_per_atom": 30.92, "volume_above_vegards_law_percent": 0.1, "mean_nearest_neighbour_distances_Å": {"Al–Sn": 2.72, "Al–Si": 2.53}}, "ground_state": {"method": "r²SCAN", "program": "dft", "energy_above_hull_meV_per_atom": 6}, "notes_on_the_results": {"notes": ["The mixing energy takes the end members on the cell's own k-points, and would be 6.3 meV per atom with them on their usual meshes. In our tests on small cells of metals, the k-points left errors of up to 4 meV per atom in the mixing energy.", "The structure is the supercell's average, in Sr3Al2Sn2's symmetry, and the atoms lie up to 0.16 Å from its sites. A learned potential took the relaxation's first steps, and DFT finished it.", "The formation energy is relative to fcc Sr (ferromagnetic in r²SCAN, unlike the real metal; the moments lower that metal by about 8 meV per Sr atom), fcc Al, diamond Si and grey Sn."]}, "run_times": {"this_property": ["r²SCAN single point, 4 runs (7 atoms): from 10 s (48 k-points, spin-polarised) to 18 s (160 k-points, spin-polarised, light settings) on 4 vCPUs (AMD EPYC), summing to 53 s.", "r²SCAN relaxation (7 atoms, 160 k-points, 5 steps): 8 s on 16 vCPUs (AMD EPYC).", "r²SCAN single point with band energies (7 atoms, 200 k-points, bands at 220 k-points): 18 s on 16 vCPUs (AMD EPYC).", "r²SCAN single point with density of states (7 atoms, 144 k-points, 1,152-point k-mesh for the density of states): 9 s on 16 vCPUs (AMD EPYC).", "r²SCAN+SOC single point with density of states (7 atoms, 144 k-points, 1,152-point k-mesh for the density of states): 23 s on 16 vCPUs (AMD EPYC).", "The learned potential PET-MAD, first guess at the structure, which DFT may not use (7 atoms): 11 s on 4 vCPUs (Intel Xeon).", "r²SCAN single point, 6 runs (7 atoms): from 8 s (48 k-points, spin-polarised) to 57 s (480 k-points) on 4 vCPUs (AMD EPYC), summing to 2.4 min.", "r²SCAN single point (56 atoms, 60 k-points): 2.1 min on 16 vCPUs (AMD EPYC).", "r²SCAN relaxation, 2 runs (5 steps): 8 s (7 atoms, 200 k-points) and 2.2 min (56 atoms, 3×3×3 k-mesh) on 16 vCPUs (AMD EPYC).", "r²SCAN single point with band energies (7 atoms, 240 k-points, bands at 186 k-points): 9 s on 16 vCPUs (AMD EPYC).", "The learned potential PET-MAD, relaxations of the shaken end members, with the choice of their supercell (56 atoms): 25 s on 4 vCPUs (Intel Xeon).", "icet and the learned potential PET-MAD, search for a special quasirandom structure, and its relaxation to start DFT from (56 atoms): 25 s on 4 vCPUs (Intel Xeon).", "Together these used 1.8 vCPU-hours.", "Of these, the runs added for a random alloy's supercell (methods run: r²SCAN, a learned potential) used 98 vCPU-minutes.", "A calculation may also rest on runs that weren't added for it.", "Its runs, timed or not, include those on its pure end members."]}}